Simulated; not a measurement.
{"step": "HN(CH3)2* → N(CH3)2* + H*", "face": "tetragonal MoSi₂(110)", "about": "Part of a network of reactions for the thermal atomic layer deposition of MoSi2 on itself. The slab was cut from the crystal at rev-vdW-DF2's lattice (a = 3.215, c = 7.867 Å), and is 6.8 Å thick, with its lowest 50% of atoms held and Mo and Si outermost. In rev-vdW-DF2 its surface energy is 8% above that of the lowest face that was tried, (112), at chemical potentials midway between those of the film's equilibria with its two neighbouring solids. In rev-vdW-DF2's tests of this slab with Cl, CO and an adatom, a finer k-mesh than the energies' moved an energy of adsorption by up to 0.005 eV (0.2%), a wider cell (where the site was the same) by 0.007 eV (0.3%), and more held layers by 0.04 eV (2.1%), where the percentages are of those energies' mean size. The film is taken to be this form of the crystal, though it may grow in another, or be amorphous.", "method": "Plane-wave PAW DFT in our DFT code. rev-vdW-DF2 made the structures and vibrations, from starts that learned potentials proposed, and r²SCAN+rVV10, optB88-vdW and RPBE are single points on those structures. optB88-vdW is close kin to rev-vdW-DF2, so their agreement shows little, and RPBE has no dispersion, so it binds large fragments too weakly. A star marks what is adsorbed. Each fragment is alone in its cell on a clean face, where a film that grows is crowded and rough. Energies are electronic, with no zero-point energy unless they say so. The slab is Mo28Si56, with its lowest 42 atoms held, in a cell of 1.25 nm² by 25 Å, with a dipole correction. Its k-mesh is 2×2 shifted for structures and 3×3 for energies, which are extrapolated from a Gaussian smearing of 0.2 eV. Each energy had a search for lower electronic states. rev-vdW-DF2's also tested for a magnet, and the other methods have spin only where it found one. Wavenumbers are with the slab held still, so by the reduced mass the stretch of a bond to one of its atoms is too low, by up to about half where that atom is much the lighter. Reactants and products are each at their lowest found, and apart, from runs that aren't among those timed here. Free molecules and solids were relaxed in rev-vdW-DF2 too, in cells and meshes of their own, and each method has one cutoff for them and the slab. Atoms count as bonded within 1.22 times the sum of their covalent radii plus 0.1 Å, and hollows of different stacking aren't told apart.", "search": "The learned potential PET-MAD began 18 scans and 40 guesses with the bonds half made, and refined the lowest, which it also tried at 24 other places. Another learned potential climbed from 32 copies of the lowest tops. DFT tried 3 of the lowest paths, and a lower one may exist. Moves between sites and conformers are taken to be faster than the step. One calculator jumped between all these structures, which is the likely cause of any warning on its trajectory's energy.", "known_errors": ["Against 15 barriers of small molecules on Ru, Rh, Ir and NiAl, derived from measurements (three are those of functionals that match molecular beams, one of them RPBE), the mean absolute error was 0.41 eV (46% of the mean size) in rev-vdW-DF2, 0.50 (55%) in r²SCAN+rVV10, 0.35 (39%) in optB88-vdW and 0.16 (18%) in RPBE. On average rev-vdW-DF2 put the 7 from the gas 0.56 eV (77%) too low, the 5 splittings on the surface 0.29 eV (31%) too low and the 3 recombinations 0.28 eV (22%) too high. In rev-vdW-DF2, 29 differences between them of over 0.2 eV (0.87 on average) were 58% off, and 86% had the right sign. So rev-vdW-DF2 missed our pass mark (0.2 eV and 25%, with differences under 50% off and 85% right in sign). RPBE met it. Trends between faces are barely tested. No measured case had a halogen, a precursor or a large ligand, or was on Mo or a silicide.", "A random 162 steps were searched again on PET-MAD alone, about three times as hard and from another seed. In rev-vdW-DF2 its top was over 0.1 eV lower (about 14% of a typical barrier) in 24, and that much higher in 11. Only 10 of the lower ones were converged saddles that lead to the products, and those were at most 0.5 eV lower.", "As a test of the program alone, VASP made r²SCAN+rVV10 single points on the same structures for 1099 steps of smaller fragments without spin. Its barriers differed from our DFT code's by a mean 0.004 eV (0.6% of their mean size), and by at most 0.03."], "outcome": "The top is a saddle that was converged on DFT's forces, with a negative curvature along its mode. DFT relaxations from its two sides gave the structures before and after it. Those could stop at 0.05 eV/Å, so either may be a shelf and no true minimum.", "top_above_the_reactants_eV": {"rev-vdW-DF2": 1.33, "r²SCAN+rVV10": 1.47, "optB88-vdW": 1.39, "RPBE": 1.44, "range": "0.14 eV, 10% of their mean size (0.14 eV without RPBE)"}, "top_above_the_free_molecule_eV": {"rev-vdW-DF2": -0.04, "r²SCAN+rVV10": 0.04, "optB88-vdW": -0.01, "RPBE": 0.94, "range": "0.98 eV, 381% of their mean size (0.08 eV without RPBE)", "signs": "differ"}, "reaction_energy_eV": {"rev-vdW-DF2": 0.32, "r²SCAN+rVV10": 0.44, "optB88-vdW": 0.3, "RPBE": 0.41, "range": "0.14 eV, 38% of their mean size (0.14 eV without RPBE)", "signs": "agree"}, "rates": {"about": "By transition-state theory, at kT/h over the highest in free energy of the top and the two sides, with no tunnelling, diffusion or count of equivalent paths. Where two fragments meet, a constant is per site, and is to be multiplied by both coverages. The adsorbate's atoms vibrate harmonically on a rigid slab, with imaginary modes and those under 50 cm⁻¹ raised to that, which understates the entropy of what is loosely bound.", "°C": [200, 300, 400], "forward": {"rev-vdW-DF2_zero_point_change_to_the_top_eV": -0.26, "rev-vdW-DF2_prefactor_over_the_top_at_300_°C_per_s": "1.6e+13", "log10_rate_constant_per_s": {"rev-vdW-DF2": [1.7, 3.8, 5.3], "r²SCAN+rVV10": [0.2, 2.6, 4.3], "optB88-vdW": [1.1, 3.3, 4.9], "RPBE": [0.6, 2.9, 4.5], "range": [1.5, 1.2, 1.0], "range_without_RPBE": [1.5, 1.2, 1.0]}}, "backward": {"rev-vdW-DF2_zero_point_change_to_the_top_eV": -0.02, "rev-vdW-DF2_prefactor_over_the_top_at_300_°C_per_s": "2.1e+12", "log10_rate_constant_per_s": {"rev-vdW-DF2": [1.6, 3.5, 4.8], "r²SCAN+rVV10": [1.6, 3.4, 4.8], "optB88-vdW": [0.9, 2.9, 4.3], "RPBE": [1.6, 3.5, 4.8], "range": [0.7, 0.6, 0.5], "range_without_RPBE": [0.7, 0.6, 0.5]}}, "from_the_gas": {"about": "Of an ideal gas that is trapped at every collision, and then either leaves or takes this step, on 15 sites a nm².", "collisions_per_site_and_s_at_10_Pa": [12000.0, 11000.0, 10000.0], "log10_chance_per_collision": {"rev-vdW-DF2": [-1.8, -2.0, -2.1], "r²SCAN+rVV10": [-2.7, -2.7, -2.7], "optB88-vdW": [-2.1, -2.3, -2.3], "RPBE": [-12.2, -10.6, -9.4], "range": [10.4, 8.6, 7.3], "range_without_RPBE": [0.9, 0.7, 0.6]}}}, "in_rev-vdW-DF2": {"apart": {"HN(CH3)2*": "N to 1 Mo", "N(CH3)2*": "N to 1 Mo", "H*": "H to 1 Mo"}, "along_the_path": {"before": {"eV_against_the_top_on_the_structures_mesh": -1.36, "parting_N5–H6_Å": 1.03, "bonded": "N to 1 Mo"}, "top": {"eV_against_the_top_on_the_structures_mesh": 0.0, "parting_N5–H6_Å": 1.59, "bonded": "N to 1 Mo; H to 1 Mo and 1 Si"}, "after": {"eV_against_the_top_on_the_structures_mesh": -0.44, "parting_N5–H6_Å": 2.27, "bonded": "N to 1 Mo; H to 1 Mo and 1 Si"}}, "at_the_top": {"bonds_to_the_slab_Å": {"N5–Mo(s)": [2.13], "H6–Si(s)": [1.89], "H6–Mo(s)": [1.89]}, "own_bonds_Å": {"C1–N5": 1.45, "N5–C7": 1.45}, "bader_charge_e": -0.42, "bader_charges_e": {"C1": 0.33, "N5": -1.0, "C7": 0.34}, "work_function_eV": {"clean": 4.45, "with_it": 4.03}, "d_band_centre_of_the_bonded_atoms_when_clean_eV": -0.11, "largest_move_of_a_slab_atom_Å": 0.14, "wavenumbers_cm-1": "1119i 61 87 100 116 157 268 276 327 529 673 913 1029 1054 1076 1150 1185 1316 1376 1394 1409 1416 1429 1433 2829 2851 2911 2919 2955 2966", "structure_Å": "C1 0.00 0.00 2.93; H2 -0.31 1.07 2.94; H3 -0.83 -0.57 2.49; H4 0.13 -0.33 3.98; N5 1.22 -0.16 2.16; H6 1.41 -1.51 1.34; C7 2.41 -0.08 2.98; H8 2.69 0.98 3.16; H9 3.27 -0.56 2.49; H10 2.26 -0.56 3.97; Mo(s) 1.21 -0.16 0.04; Si(s) 2.05 -2.70 0.03"}}, "notes": ["No barrier was sought between the gas and its adsorbed state."], "run_times": ["a search for a fragment's poses with the learned potential PET-MAD (94 atoms): 427 s on 16 vCPUs (Intel Xeon).", "a search for a step's saddles with the learned potential PET-MAD (94 atoms): 1,271 s on 16 vCPUs (Intel Xeon).", "rev-vdW-DF2 search for a saddle and its ends in our DFT code, with the learned potential PET-MAD choosing the steps, 2 runs (94 atoms): 692 to 704 s each on 16 vCPUs (AMD EPYC).", "rev-vdW-DF2 relaxation of a slab in our DFT code (84 atoms): 23 s on 16 vCPUs (AMD EPYC).", "rev-vdW-DF2 single point on a slab in our DFT code, with a search for lower electronic states, 3 runs (84 to 94 atoms): 23 to 705 s each on 16 vCPUs (AMD EPYC).", "r²SCAN+rVV10 single point on a slab in our DFT code, with a search for lower electronic states, 2 runs (84 to 94 atoms): 89 to 166 s each on 16 vCPUs (AMD EPYC).", "optB88-vdW single point on a slab in our DFT code, with a search for lower electronic states, 2 runs (84 to 94 atoms): 34 to 68 s each on 16 vCPUs (AMD EPYC).", "RPBE single point on a slab in our DFT code, with a search for lower electronic states, 2 runs (84 to 94 atoms): 35 to 37 s each on 16 vCPUs (AMD EPYC).", "searches for saddles and their ends with a learned potential, and not DFT (94 atoms): 11 s on one shared H100.", "rev-vdW-DF2 force constants of an adsorbate by finite differences in our DFT code, 2 runs (94 atoms): 677 to 1,339 s each on 16 vCPUs (Intel Xeon)."]}